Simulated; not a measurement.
{"formula": "TlCuSe2", "space_group": "I-42d", "property": "relaxed structure and ground state", "method": {"name": "vdW-DF-cx", "program": "VASP 6.6.1", "in_general": "The crystal is relaxed with density functional theory in VASP, a plane-wave PAW code, using vdW-DF-cx, a nonlocal van der Waals functional, with spin. DFT starts from a learned potential's guess (PET-MAD or PET-OMat) where that lies near the starting structure, and from the starting structure too where the guess goes far. A few collinear magnetic orders are tried wherever a moment survives, and the relaxation keeps the starting symmetry unless such an order lowers it. All this is at 0 K, for perfectly ordered crystals, without zero-point energy, spin–orbit coupling or a Hubbard U. VASP gives the energies, forces and stresses, and our own optimiser moves the atoms and the cell, with the stress corrected for the finite cutoff."}, "structure": {"cell": {"a": 5.876, "c": 11.838}, "sites": [["Tl", "4a", 0, 0, 0], ["Cu", "4b", 0, 0, 0.5], ["Se", "8d", 0.2989, 0.25, 0.125]], "relaxed_in": "vdW-DF-cx", "starting_structure": "a measured one from the Crystallography Open Database", "before_relaxation": {"space_group": "I-42d", "cell": {"a": 5.844, "c": 11.623}, "sites": [["Tl", "4a", 0, 0, 0], ["Cu", "4b", 0, 0, 0.5], ["Se", "8d", 0.27, 0.25, 0.125]]}}, "values": {"volume_Å3_per_atom": 25.55, "density_g_per_cm3": 6.92, "formation_energy_eV_per_atom": -0.168, "band_gap_eV": 0.0, "magnetic_order": "none"}, "measured": ["Measured at an unlisted temperature: a = 5.844 Å and c = 11.623 Å (Hahn et al., Zeitschrift für anorganische und allgemeine Chemie 271, 153, 1953; COD 1542209). The relaxed volume is 3.0% larger. In the measured cell, the relaxed fractional coordinates put every atom within 0.17 Å of its measured place."], "notes_on_the_results": {"notes": ["Relaxed TlCuSe₂: space group I-42d, 8 atoms in the primitive cell, 25.55 Å³ per atom, 6.92 g/cm³", "Neighbours: Tl has 4 Se at 2.73 Å [TlSe₄ tetrahedron, angles 107 to 114°]. Cu has 4 Se at 2.40 Å [CuSe₄ tetrahedron, angles 104 to 112°]. Se has 2 Cu at 2.40 Å (121° apart) and 2 Tl at 2.73 Å.", "DFT ends in this structure both from the starting structure and from a learned potential's guess.", "Formation energy: −0.168 eV per atom, from hcp Tl (space group P6_3/mmc), fcc Cu (space group Fm-3m) and trigonal Se (space group P3_121).", "Magnetism: no moments. No lower state came from starting with parallel spins.", "Band gap (vdW-DF-cx): none, as the valence and conduction bands overlap, by at least 0.10 eV. The density of states at the Fermi level, averaged over about 0.1 eV, is 0.08 per eV per atom."]}, "run_times": {"this_calculation": ["VASP, vdW-DF-cx single point, 5 runs (8 atoms): from 31 s (3×3×3 k-mesh, spin-polarised, light settings) to 1.8 min (147 k-points, spin-polarised, light settings) on 16 vCPUs (AMD EPYC), summing to 4.6 min.", "The learned potential PET-OMat, finite-difference Hessian to precondition DFT's relaxation, 2 runs (8 atoms): 8 to 9 s each on 4 vCPUs (Intel Xeon).", "VASP, vdW-DF-cx relaxation, 2 runs (8 atoms): 2.2 min (5×5×5 k-mesh, 3 steps) and 2.4 min (36 k-points, 5 steps) on 16 vCPUs (AMD EPYC).", "VASP, vdW-DF-cx single point with band energies (8 atoms, 245 k-points, bands at 282 k-points): 3.4 min on 16 vCPUs (Intel Xeon).", "Together these used 3.4 vCPU-hours."]}}